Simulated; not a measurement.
{"material": "amorphous W₄₀Ni₂₅P₂₅B₁₀", "nominal_atomic_percent": {"B": 10.0, "Ni": 25.0, "P": 25.0, "W": 40.0}, "how_its_cells_were_made": "The learned potential PET-MAD-S 1.6 cooled 6 melts of about 100 atoms (starting temperature 4100 to 4500 K) at 110 to 120 K/ps, with its pressure corrected to DFT's, to 45% of their starting temperature, and then to 300 K in a few ps. VASP, in r²SCAN at one k-point, without spin, then relaxed each glass's atoms and volume at 0 K. So fast a quench leaves more disorder than a real glass has, and the composition may really crystallise or unmix.", "cell": "Number 3 of 6. One cell's values scatter about the glass's.", "atoms_in_the_cell": {"B": 10, "Ni": 24, "P": 24, "W": 39}, "structure": {"method": "A learned potential's quench, relaxed in r²SCAN by VASP.", "cubic_cell_side_angstrom": 10.839, "positions_angstrom": {"B": [[0.38, 8.64, 5.23], [7.41, 2.42, 3.78], [4.4, 0.63, 5.58], [0.48, 3.67, 2.9], [8.4, 10.39, 3.59], [5.48, 9.06, 2.88], [4.62, 6.3, 9.58], [6.6, 5.66, 5.12], [5.91, 2.23, 2.9], [5.17, 1.12, 1.88]], "Ni": [[7.48, 0.87, 2.11], [0.83, 3.87, 0.1], [7.9, 6.42, 6.46], [9.95, 4.92, 1.75], [2.86, 10.83, 9.8], [6.41, 1.52, 10.48], [3.19, 0.97, 1.29], [9.94, 0.67, 7.24], [9.42, 2.46, 3.45], [3.8, 1.38, 3.64], [9.27, 6.86, 9.81], [6.07, 4.57, 6.92], [5.24, 10.11, 9.58], [5.7, 10.23, 1.15], [4.9, 8.03, 8.47], [1.5, 1.01, 7.98], [3.51, 8.46, 2.55], [4.48, 5.02, 5.08], [2.45, 3.43, 2.15], [8.1, 0.07, 8.94], [1.14, 6.87, 4.66], [8.59, 9.48, 6.73], [2.28, 0.5, 5.43], [1.1, 4.12, 4.89]], "P": [[6.97, 3.78, 10.16], [2.61, 10.45, 3.32], [9.37, 7.79, 5.25], [7.78, 10.73, 0.25], [9.31, 7.12, 1.4], [3.93, 3.48, 6.82], [9.58, 1.88, 9.05], [1.86, 2.53, 6.32], [4.08, 3.53, 3.58], [4.95, 5.56, 1.53], [5.16, 1.19, 8.63], [10.02, 4.75, 4.06], [10.1, 2.13, 5.5], [9.28, 5.41, 7.81], [3.37, 7.01, 4.52], [10.19, 2.68, 1.23], [1.47, 5.32, 1.79], [3.73, 9.54, 0.46], [9.33, 8.91, 8.68], [2.88, 2.6, 10.72], [0.94, 10.04, 6.65], [1.49, 7.62, 2.54], [6.95, 8.21, 7.56], [1.49, 5.58, 6.5]], "W": [[6.05, 0.16, 3.92], [0.83, 9.51, 9.04], [7.81, 3.2, 1.46], [7.38, 2.36, 7.83], [2.73, 7.88, 9.71], [7.99, 0.94, 5.52], [7.57, 8.82, 2.08], [10.66, 7.6, 7.23], [1.46, 9.75, 1.21], [10.57, 3.38, 7.39], [2.5, 7.92, 6.87], [7.25, 8.51, 10.01], [8.15, 3.84, 5.48], [3.66, 5.7, 7.74], [6.76, 5.99, 9.0], [2.14, 3.45, 8.67], [5.58, 6.96, 3.37], [3.47, 10.22, 7.46], [1.05, 1.45, 3.18], [3.07, 5.25, 10.75], [7.16, 8.78, 4.79], [0.83, 5.71, 8.79], [5.31, 7.21, 6.17], [4.84, 3.47, 9.15], [4.23, 9.33, 4.87], [10.27, 8.67, 3.1], [9.87, 0.3, 1.92], [10.41, 10.73, 4.71], [8.34, 6.4, 3.64], [9.35, 4.2, 9.94], [6.41, 4.41, 3.24], [0.7, 1.11, 10.5], [0.7, 7.03, 0.29], [9.81, 9.28, 0.13], [7.41, 5.86, 0.87], [4.93, 3.17, 1.06], [5.59, 2.49, 5.32], [5.19, 7.6, 0.41], [6.04, 10.6, 6.9]]}}, "density": {"method": "The volume that VASP's r²SCAN gave after the learned potential's quench.", "known_error": "Against 31 measured amorphous metals it was 3% high on average, and its root-mean-square error in a change was 9%.", "g_per_cm3": 12.3}, "resistivity": {"method": "Calculated by the Kubo–Greenwood formula, in r²SCAN without spin, by our plane-wave PAW DFT code, at 500 eV on a shifted 3×3×3 mesh. The formula's delta function is broadened to a half-width of 0.1 eV at 1/e of its height. The conductivity is averaged over the axes. The structure is VASP's relaxed one, with no thermal motion, so the temperature enters only by the Fermi function. Spin–orbit coupling, localisation beyond the cell, and a real sample's impurities, voids and surfaces are left out.", "known_error": "It narrowly missed our bar on 93 measured amorphous metals with under 40% of Mn, Fe and Co. It was about 10% low on average, and the root-mean-square error of the logarithm was 26% (32% among films), against 53% for one constant. By a split made afterwards, the 71 that are based on transition metals give 21% against 28%, with 83% of clearly different pairs in the right order, where our bar is 85%. All ten that measure over 300 µΩ cm came out at 0.4 to 0.7 of that. Only one of the 93 held nitrogen, and none was a boride or phosphide of an early transition metal.", "cautions": ["Some of these results are doubtful; see the notes after them."], "at_300_k_microohm_cm": 211.0, "at_other_broadenings_microohm_cm": {"0.05 eV": 235.0, "0.2 eV": 205.0, "0.4 eV": 194.0}, "notes_on_the_results": {"cautions": ["In this cell, the program found no broadening at which the conductivity is level at 300 K.", "The ten checked alloys that were calculated at over 200 µΩ cm came out at 0.5 to 1.4 of their measured values, and mostly too low."]}}, "density_of_states": {"method": "Our sums over the same levels, in r²SCAN without spin, by our plane-wave PAW DFT code, each broadened by exp(−x²/s²) with s = 0.15 eV, and counting both spins.", "known_error": "It wasn't checked against measurements. A measured Sommerfeld coefficient is larger than the bare one, by the electrons' coupling to vibrations and spins.", "at_the_fermi_level_per_ev_and_atom": 0.45}, "run_times": ["r²SCAN ground state and Kubo–Greenwood sums in our DFT code (97 atoms): 160 s on 16 vCPUs (AMD EPYC)."]}